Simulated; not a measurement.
{"formula": "RuSeS", "space_group": "Fdd2", "property": "spin–orbit splittings at the band edges", "method": {"name": "r²SCAN with spin–orbit coupling", "program": "dft", "known_error": "In our tests on 11 semiconductors with no atom heavier than tellurium, r²SCAN's split-off energies were typically 5% under the measured ones (in Carrier and Wei, arXiv:cond-mat/0403409), while its gaps are usually too narrow, and its spin splittings have had only one test against measurement (Sakano et al., arXiv:1205.3005)."}, "notes": ["The bands, and so the gap, were made self-consistent with spin–orbit coupling, with no atom moved.", "Coordinates of k are in the reciprocal axes of the conventional cell."], "caution": "The crystal's structure or ground state is in some doubt; see the notes after the results.", "values": {"r²SCAN_gap_without_the_coupling_eV": 0.81, "r²SCAN_gap_with_the_coupling_eV": 0.8, "valence_top_at": "near k = (0.85, 0.02, 0.05)", "conduction_bottom_at": "near k = (0, 0.08, 0)", "valence_spin_splitting_meV": 2, "conduction_spin_splitting_meV": 2, "conduction_spin_splitting_coefficient_α_eV_Å": "under 0.05"}, "structure": {"cell": {"a": 9.493, "b": 11.652, "c": 7.342}, "sites": [["Ru", "16b", 0.0038, 0.244, 0], ["Se", "16b", 0.1021, 0.0652, 0.5001], ["S", "16b", 0.1026, 0.0585, 0.9997]], "relaxed_in": "r²SCAN", "starting_structure": "a calculated one from the Alexandria database"}, "ground_state": {"method": "r²SCAN", "program": "dft", "energy_above_hull_meV_per_atom": 64, "magnetic_order": "none"}, "notes_on_the_results": {"notes": ["Without the coupling, neither edge is a threefold level that lies clear of the other bands, so no split-off energy is given.", "Spins at the valence edge: the band's two branches lie 2.4 meV apart. The edge lies 0.106 Å⁻¹ from the zone-boundary point k = (1, 0, 0), where time reversal makes them meet, and 101 meV higher than the band there. That is more than the splitting, so the edge has been moved by something else, and no linear coefficient describes it.", "Spins at the conduction edge: the band's two branches lie 1.8 meV apart. The edge lies 0.045 Å⁻¹ from Γ, where time reversal makes them meet, and under 1 meV lower than the band there. Near Γ they have no splitting that is linear in k, or one with a coefficient under 0.05 eV Å. The fit gives about 0.022, which is too small to be resolved here.", "The remaining notes are on the crystal's structure and ground state.", "Another structure of this formula, one from the Materials Project in space group P2_13, lies 45 meV per atom below the crystal.", "At its size, the gap in r²SCAN is typically 20 to 40% too narrow, by our tests, and can be under half the real one."]}, "run_times": {"this_property": ["r²SCAN+SOC single point with band energies (12 atoms, 72 k-points, with a search for the band edges over many further k-points): 46 s on 16 vCPUs (AMD EPYC)."]}}